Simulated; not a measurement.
{"formula": "IOF3", "space_group": "P2_12_12_1", "property": "orbital make-up of the electronic states", "method": {"name": "r²SCAN+rVV10, with Löwdin's projections of the states", "program": "our DFT code", "known_error": "In our tests on 61 crystals, our DFT code and VASP agreed within 0.05 eV on a centre and 1 point on a share nine times in ten, but another choice of orbitals often changes a share by 10 to 60% of itself, and typically moves a centre by 0.1 eV, or by 0.3 for an early metal's d and 0.7 for a metal's p."}, "notes": ["Our DFT code projects the states on free atoms' orbitals, made orthogonal by Löwdin's method, and our own script averages over energy, so counts and shares are approximate.", "A shell's centre is the mean energy of the middle 80% of its filled states, over all its element's atoms, and its marks are the means around their 10% and 90% points. Its count includes its share of the bonds, so a formally empty shell has one too.", "What a shell has below the lowest energy that is counted, as in the 2s bands of N, O and F, is left out, so its count can be short.", "Energies are from the valence-band top, and states are counted down to −12 eV. A shell may have gaps between its marks, so its centre is a mean and needn't be a level. Weight in a distant band can pull a mark far out, and the centre too.", "The shares of the highest filled and the lowest empty state are means over any states that are degenerate with them. Those within 0.3 eV can differ, since a flatter band nearby can outweigh that state.", "The rest of the states lies in shells that aren't named, such as most elements' outer s, or in no orbital, as between the atoms.", "These states are calculated without spin–orbit coupling, which would split I 5p.", "The remaining notes are on the crystal's structure and ground state.", "The gap of a halide in r²SCAN+rVV10 is typically 25 to 35% too narrow, by our tests.", "With spin–orbit coupling a gap in r²SCAN+rVV10 is usually too narrow, so it needn't be nearer the real one than the gap without."], "caution": "The crystal's structure or ground state is in some doubt; see the notes after the results.", "values": {"filled_shells": {"I 5p": {"electrons_per_atom": 1.9, "centre_eV": -5.5, "lower_mark_eV": -7.0, "upper_mark_eV": -1.2}, "O 2p": {"electrons_per_atom": 4.8, "centre_eV": -2.04, "lower_mark_eV": -5.9, "upper_mark_eV": -0.5}, "F 2p": {"electrons_per_atom": 5.5, "centre_eV": -3.07, "lower_mark_eV": -5.9, "upper_mark_eV": -1.5}}, "shares_within_0.3_eV_of_the_valence_band_top_percent": {"F 2p": 45, "O 2p": 27, "I 5p": 13, "the rest": 15}, "shares_within_0.3_eV_of_the_conduction_band_bottom_percent": {"I 5p": 62, "F 2p": 16, "O 2p": 8, "the rest": 14}, "shares_of_the_highest_filled_state_percent": {"F 2p": 50, "I 5p": 20, "O 2p": 12, "the rest": 18}, "shares_of_the_lowest_empty_state_percent": {"I 5p": 64, "F 2p": 16, "O 2p": 7, "the rest": 14}}, "structure": {"cell": {"a": 4.954, "b": 5.37, "c": 11.132}, "sites": [["I", "4a", 0.1563, 0.0667, 0.0903], ["O", "4a", 0.1854, 0.6578, 0.5315], ["F", "4a", 0.0335, 0.2813, 0.2197], ["F", "4a", 0.038, 0.0081, 0.6839], ["F", "4a", 0.1787, 0.1222, 0.4611]], "relaxed_in": "r²SCAN+rVV10", "starting_structure": "a calculated one from the Materials Project"}, "ground_state": {"method": "r²SCAN+rVV10", "program": "our DFT code", "energy_above_hull_meV_per_atom": 6, "magnetic_order": "none"}, "notes_on_the_results": {"notes": ["The remaining notes are on the crystal's structure and ground state.", "Learned potentials relaxed some other structures of this formula and put them higher, and DFT didn't calculate them, so one may still be lower."]}, "run_times": {"this_property": ["Our DFT code, r²SCAN+rVV10 single point with density of states (20 atoms, 75 k-points, 605-point k-mesh for the density of states): 41 s on 16 vCPUs (AMD EPYC)."]}}